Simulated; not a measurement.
{"material": "BaGe₆ on ZnO(000-1)", "family": "contacts to zinc oxide and gallium oxide", "design": {"semiconductor": "ZnO", "face": "(000-1)", "contact": "BaGe6"}, "name": "BaGe₆ on ZnO(000-1)", "semiconductor": "ZnO", "semiconductor_face": "(000-1)", "contact": "BaGe6", "contact_structure": "relaxed from COD 4341768", "contact_space_group": "Cmcm", "spin": "none, so any magnetic order is left out", "terminating_element": null, "segregated_element": null, "method": "Periodic cells of alternating semiconductor and contact, each with two interfaces and its own orientation of the contact, which takes the strain. The learned potential PET-MAD chose each cell's endings and arrangement. Our DFT code then relaxed all but the semiconductor's middle in r²SCAN (PAW, 480 eV). A barrier joins r²SCAN's Fermi level to the bulk's HSE06 band edges through the electrostatic potential in that middle, with spin–orbit coupling in the valence edge. It is the named face's, and the interface energy is the mean of that face's and the opposite one's. The interface energy is against the bulk semiconductor and the strained contact, whose strain energy is the learned potential's, at the chemical potentials given, which are in the middle of any range that is left free, and against the pure element for any added atoms. That with no reservoir has each cell at the potentials that favour it least, of those that the two crystals allow. A relaxation has settled once its forces are under 0.12 eV/Å and the next step promises under 0.03 eV, or once they are under 0.35 eV/Å and two steps have gained under 0.03 eV.", "check_against_measurements": {"summary": "This method failed its comparison with measurements on such contacts. Against published electron barriers of 28 contacts on ZnO and β-Ga₂O₃, it was 0.57 eV off (root mean square), and 0.28 eV too low on average. The difference between two contacts was 0.75 eV off, which is worse than the 0.25 eV of predicting none, as it makes barriers vary with the metal far more than measured ones do. Compounds and interface energies are unchecked. That comparison came before the search was made to favour stoichiometric faces, and a rerun of most of its cases was still worse than predicting none. The calculated gaps of ZnO and β-Ga₂O₃ are only 2.50 and 4.19 eV, against a measured 3.35 (as quoted in Allen's thesis, University of Canterbury, 2008) and 4.88 (as quoted by Mock et al., Physical Review B 96, 245205, 2017), so hole barriers are probably too low. So these values are this method's, and aren't known to be a real contact's.", "properties": {}}, "notes": ["on this polar face the barrier is rough, as the potential's slope in the semiconductor's middle is followed in a straight line to the face", "every interface is clean and at 0 K; the search lets the outer 3 to 4 Å of each crystal mix, which for a reactive metal can take up most or all of the contact, as that may be only 11 Å thick", "the search is short and can miss the lowest arrangement, and the barriers have no image lowering or band bending", "the k-mesh is shifted to leave out the zone's centre, so states at a band's very edge aren't sampled; a negative barrier means that the Fermi level lies in the band, and its size is rough", "VASP supplied the band edges' small steps from the k-mesh to the true extrema, and the spin–orbit shift", "in choosing the cells, any more or less O than a stoichiometric face has was priced at whichever end of the semiconductor's range of chemical potentials favours it least", "the search could add or remove outer atoms, so the element that meets the contact needn't be the one that usually ends this face"], "caution": "Some of these results are doubtful; see the notes after them.", "electron_barrier_eV": 0.02, "hole_barrier_eV": 2.48, "hse06_band_gap_eV": 2.5, "interface_energy_J_per_m2": -0.99, "interface_energy_with_no_reservoir_J_per_m2": 0.29, "values_are": "means over the cells", "cells_without_a_result": 0, "barrier_standard_error_eV": 0.27, "barrier_standard_error_is": "from the 0.27 eV by which such a contact's cells usually scatter", "chemical_potentials_against_the_elements_eV": {"Zn": -1.64, "O": -1.64, "Ba": -0.63, "Ge": -0.1}, "cells": [{"contact_face": "(001)", "contact_strains_percent": [-1.0, -5.2], "area_angstrom2": 72.7, "formula": "Ba15Ge57O69Zn64", "electron_barrier_eV": 0.02, "hole_barrier_eV": 2.48, "interface_energy_J_per_m2": -0.99, "rough_electron_barrier_at_the_opposite_face_eV": -0.29, "depth_of_the_deepest_atom_whose_bonding_differs_from_the_bulks_angstrom": 5.2, "k_mesh": [6, 2, 1], "largest_force_eV_per_angstrom": 0.056, "relaxation_settled": true, "thickest_mixed_layer_angstrom": 1.1, "contact_atoms": 72, "contact_atoms_over_3.6_angstrom_from_the_semiconductors": 57, "structure_from_the_learned_potential": {"lattice_angstrom": [[4.858, 2.805, 0.0], [-6.478, 11.219, 0.0], [0.976, 1.074, 46.128]], "species": ["Ge", "Ge", "Ge", "Ge", "Ge", "Ge", "Ba", "Ba", "Ge", "Ba", "Ge", "O", "O", "O", "Ge", "Ba", "O", "Ba", "Zn", "Zn", "O", "O", "Zn", "O", "O", "O", "O", "O", "O", "Zn", "Zn", "Zn", "Zn", "Zn", "Zn", "Zn", "Zn", "Zn", "Zn", "Zn", "Zn", "Zn", "O", "O", "O", "O", "O", "O", "O", "O", "Zn", "Zn", "Zn", "Zn", "Zn", "Zn", "Zn", "Zn", "O", "O", "O", "O", "O", "O", "O", "O", "Zn", "Zn", "Zn", "Zn", "Zn", "Zn", "Zn", "Zn", "O", "O", "O", "O", "O", "O", "O", "O", "Zn", "Zn", "Zn", "Zn", "Zn", "Zn", "Zn", "Zn", "O", "O", "O", "O", "O", "O", "O", "O", "Zn", "Zn", "Zn", "Zn", "Zn", "Zn", "Zn", "Zn", "O", "O", "O", "O", "O", "O", "O", "O", "Zn", "Zn", "Zn", "Zn", "Zn", "Zn", "Zn", "Zn", "O", "O", "O", "O", "O", "O", "O", "O", "Zn", "Zn", "Zn", "Zn", "Zn", "Zn", "Zn", "Zn", "O", "O", "O", "O", "O", "O", "O", "O", "Ba", "Ba", "Ba", "Ba", "O", "Ge", "Ge", "Ge", "Ge", "Ge", "Ge", "Ge", "Ge", "Ge", "Ge", "Ge", "Ge", "Ge", "Ge", "Ge", "Ge", "Ge", "Ge", "Ba", "Ba", "Ba", "Ge", "Ge", "Ge", "Ge", "Ge", "Ge", "Ge", "Ge", "Ge", "Ge", "Ge", "Ge", "Ge", "Ge", "Ge", "Ge", "Ge", "Ge", "Ba", "Ba", "Ba", "Ge", "Ge", "Ge", "Ge", "Ge", "Ge", "Ge", "Ge", "Ge", "Ge", "Ge", "Ge"], "cartesian_positions_angstrom": [[-1.436, 6.468, -15.316], [2.024, 3.93, -14.989], [-5.174, 9.281, -14.969], [-2.754, 8.562, -14.554], [0.723, 5.897, -14.112], [3.978, 4.241, -13.379], [0.303, 8.984, -13.41], [-3.591, 11.802, -13.139], [-2.86, 8.819, -12.048], [1.241, 3.535, -11.644], [-0.141, 0.073, -11.194], [-1.086, 8.704, -11.347], [1.315, 1.079, -10.78], [3.465, 3.928, -10.183], [-1.638, 2.967, -10.626], [-1.073, 6.432, -10.389], [1.477, 5.702, -10.165], [-0.752, 10.858, -10.131], [-4.833, 12.094, -8.708], [3.227, 3.712, -8.153], [-1.764, 2.803, -7.541], [-3.084, 11.164, -8.97], [1.538, 6.622, -8.295], [-3.262, 5.704, -9.029], [1.552, 2.722, -7.786], [-1.58, 8.439, -7.573], [-6.416, 11.203, -7.674], [0.011, 11.244, -7.586], [-0.169, 5.668, -7.654], [-3.216, 9.643, -7.681], [-0.131, 3.714, -8.246], [0.305, 9.149, -7.554], [-1.973, 12.077, -7.535], [-2.035, 6.458, -7.467], [-0.031, 11.233, -5.491], [-3.243, 11.225, -5.633], [1.586, 8.395, -5.561], [-1.644, 8.408, -5.453], [3.22, 5.614, -5.542], [0.034, 5.582, -5.58], [0.04, 0.075, -5.589], [1.632, 2.765, -5.686], [-1.603, 12.23, -4.902], [1.64, 0.957, -4.922], [-0.051, 9.371, -4.88], [-3.262, 9.337, -4.899], [1.605, 6.536, -4.906], [-1.577, 6.524, -4.902], [3.225, 3.726, -4.986], [0.025, 3.713, -4.989], [-1.619, 12.154, -2.929], [1.619, 0.935, -2.929], [0.0, 9.35, -2.929], [-3.239, 9.35, -2.929], [1.619, 6.545, -2.929], [-1.619, 6.545, -2.929], [3.239, 3.74, -2.929], [0.0, 3.74, -2.929], [0.0, 11.219, -2.296], [-3.239, 11.219, -2.296], [1.619, 8.415, -2.296], [-1.619, 8.415, -2.296], [3.239, 5.61, -2.296], [0.0, 5.61, -2.296], [0.0, 0.0, -2.296], [1.619, 2.805, -2.296], [0.0, 11.219, -0.316], [-3.239, 11.219, -0.316], [1.619, 8.415, -0.316], [-1.619, 8.415, -0.316], [3.239, 5.61, -0.316], [0.0, 5.61, -0.316], [0.0, 0.0, -0.316], [1.619, 2.805, -0.316], [-1.619, 12.154, 0.316], [1.619, 0.935, 0.316], [0.0, 9.35, 0.316], [-3.239, 9.35, 0.316], [1.619, 6.545, 0.316], [-1.619, 6.545, 0.316], [3.239, 3.74, 0.316], [0.0, 3.74, 0.316], [-1.619, 12.154, 2.296], [1.619, 0.935, 2.296], [0.0, 9.35, 2.296], [-3.239, 9.35, 2.296], [1.619, 6.545, 2.296], [-1.619, 6.545, 2.296], [3.239, 3.74, 2.296], [0.0, 3.74, 2.296], [0.0, 11.219, 2.929], [-3.239, 11.219, 2.929], [1.619, 8.415, 2.929], [-1.619, 8.415, 2.929], [3.239, 5.61, 2.929], [0.0, 5.61, 2.929], [0.0, 0.0, 2.929], [1.619, 2.805, 2.929], [-0.007, 11.221, 4.916], [-3.24, 11.214, 4.9], [1.627, 8.415, 4.898], [-1.627, 8.407, 4.897], [3.232, 5.604, 4.902], [0.0, 5.615, 4.9], [0.002, -0.009, 4.897], [1.618, 2.791, 4.909], [-1.631, 12.154, 5.552], [1.618, 0.919, 5.547], [-0.002, 9.337, 5.523], [-3.236, 9.347, 5.545], [1.618, 6.551, 5.543], [-1.618, 6.545, 5.558], [3.243, 3.734, 5.526], [-0.004, 3.744, 5.516], [-0.009, 9.302, 7.482], [1.618, 6.565, 7.51], [3.272, 3.716, 7.491], [-0.01, 3.752, 7.478], [-1.61, 6.546, 7.526], [-3.222, 9.365, 7.516], [-1.67, 12.17, 7.529], [-4.86, 12.097, 7.52], [-0.013, 11.198, 8.028], [1.616, 2.791, 8.05], [3.234, 5.6, 8.104], [0.014, 5.609, 8.165], [-3.234, 5.629, 8.184], [-1.621, 8.408, 8.203], [-3.245, 11.205, 8.223], [-6.478, 11.215, 8.228], [-0.045, 11.139, 9.932], [1.579, 2.753, 9.968], [3.205, 5.515, 10.042], [0.106, 5.578, 10.122], [-3.188, 5.697, 10.146], [-1.695, 8.435, 10.169], [-3.255, 11.196, 10.242], [-6.451, 11.222, 10.242], [-0.009, 3.674, 10.737], [-3.351, 9.276, 10.787], [1.67, 6.625, 10.825], [3.175, 3.7, 10.79], [-1.582, 12.112, 10.81], [1.636, 0.989, 10.878], [-1.529, 6.501, 10.924], [-0.021, 9.355, 10.894], [-0.13, 7.549, 12.801], [-1.376, 4.065, 12.808], [-4.936, 8.858, 12.824], [2.249, 2.66, 12.924], [1.14, 5.08, 13.418], [-6.238, 11.32, 14.846], [-2.291, 9.126, 14.86], [1.499, 5.664, 15.141], [-2.814, 6.576, 15.181], [-1.01, 2.093, 15.858], [-4.004, 10.694, 15.944], [-0.226, 9.334, 16.27], [-2.701, 12.703, 16.403], [0.263, 4.088, 16.53], [-0.968, 11.32, 17.617], [-1.602, 5.695, 17.262], [2.089, 2.816, 17.73], [-4.315, 10.253, 18.406], [-0.487, 7.728, 18.215], [3.445, 4.759, 18.39], [-1.995, 9.644, 19.14], [1.893, 6.946, 18.756], [0.885, 1.136, 19.084], [-2.503, 12.776, 20.413], [-3.667, 7.188, 20.309], [0.226, 4.424, 20.165], [-1.978, 9.603, 21.702], [1.914, 6.873, 21.403], [0.801, 1.209, 21.625], [-4.315, 10.379, 22.302], [-0.433, 7.568, 22.147], [3.302, 4.796, 22.114], [-0.782, 11.252, 23.111], [-1.793, 5.656, 22.923], [1.963, 2.894, 22.994], [-2.66, 12.728, 23.978], [-3.654, 7.097, 23.882], [0.082, 4.284, 23.875], [-3.999, 10.811, 24.807], [-0.131, 7.97, 24.681], [-1.267, 2.373, 24.662], [-6.364, 11.574, 25.427], [-2.486, 8.757, 25.303], [1.267, 5.892, 25.312], [-0.852, 11.245, 26.674], [-1.92, 5.569, 26.547], [1.855, 2.734, 26.694], [-6.367, 11.554, 28.042], [-2.491, 8.76, 27.858], [1.263, 5.893, 27.877], [-3.965, 10.862, 28.657], [-0.14, 7.976, 28.355], [-1.277, 2.384, 28.653], [-2.677, 12.777, 29.576], [-3.616, 7.023, 29.186], [0.032, 4.33, 29.369], [-0.626, 11.281, 30.142], [-1.874, 5.592, 30.397], [1.619, 2.978, 30.79]]}, "structure_relaxed_in_r2scan": {"lattice_angstrom": [[4.858, 2.805, 0.0], [-6.478, 11.219, 0.0], [0.868, 1.058, 46.196]], "species": ["Ge", "Ge", "Ge", "Ge", "Ge", "Ge", "Ba", "Ba", "Ge", "Ba", "Ge", "O", "O", "O", "Ge", "Ba", "O", "Ba", "Zn", "Zn", "O", "O", "Zn", "O", "O", "O", "O", "O", "O", "Zn", "Zn", "Zn", "Zn", "Zn", "Zn", "Zn", "Zn", "Zn", "Zn", "Zn", "Zn", "Zn", "O", "O", "O", "O", "O", "O", "O", "O", "Zn", "Zn", "Zn", "Zn", "Zn", "Zn", "Zn", "Zn", "O", "O", "O", "O", "O", "O", "O", "O", "Zn", "Zn", "Zn", "Zn", "Zn", "Zn", "Zn", "Zn", "O", "O", "O", "O", "O", "O", "O", "O", "Zn", "Zn", "Zn", "Zn", "Zn", "Zn", "Zn", "Zn", "O", "O", "O", "O", "O", "O", "O", "O", "Zn", "Zn", "Zn", "Zn", "Zn", "Zn", "Zn", "Zn", "O", "O", "O", "O", "O", "O", "O", "O", "Zn", "Zn", "Zn", "Zn", "Zn", "Zn", "Zn", "Zn", "O", "O", "O", "O", "O", "O", "O", "O", "Zn", "Zn", "Zn", "Zn", "Zn", "Zn", "Zn", "Zn", "O", "O", "O", "O", "O", "O", "O", "O", "Ba", "Ba", "Ba", "Ba", "O", "Ge", "Ge", "Ge", "Ge", "Ge", "Ge", "Ge", "Ge", "Ge", "Ge", "Ge", "Ge", "Ge", "Ge", "Ge", "Ge", "Ge", "Ge", "Ba", "Ba", "Ba", "Ge", "Ge", "Ge", "Ge", "Ge", "Ge", "Ge", "Ge", "Ge", "Ge", "Ge", "Ge", "Ge", "Ge", "Ge", "Ge", "Ge", "Ge", "Ba", "Ba", "Ba", "Ge", "Ge", "Ge", "Ge", "Ge", "Ge", "Ge", "Ge", "Ge", "Ge", "Ge", "Ge"], "cartesian_positions_angstrom": [[-1.361, 6.451, -15.404], [2.043, 3.858, -15.032], [-5.052, 9.214, -14.96], [-2.634, 8.522, -14.579], [0.775, 5.886, -14.245], [3.916, 4.4, -13.402], [0.405, 8.958, -13.401], [-3.518, 11.855, -13.317], [-2.775, 8.879, -12.078], [1.204, 3.548, -11.73], [-0.142, 0.133, -11.225], [-1.014, 8.743, -11.343], [1.268, 1.173, -10.77], [3.412, 3.881, -10.203], [-1.66, 2.932, -10.618], [-1.102, 6.491, -10.403], [1.45, 5.718, -10.178], [-0.765, 10.951, -10.208], [-4.838, 12.096, -8.73], [3.225, 3.685, -8.173], [-1.766, 2.781, -7.544], [-3.106, 11.178, -9.02], [1.532, 6.605, -8.326], [-3.244, 5.685, -9.02], [1.536, 2.724, -7.762], [-1.582, 8.41, -7.601], [-6.421, 11.192, -7.686], [0.004, 11.241, -7.626], [-0.165, 5.651, -7.643], [-3.212, 9.662, -7.72], [-0.13, 3.718, -8.15], [0.289, 9.155, -7.612], [-1.995, 12.047, -7.549], [-2.046, 6.432, -7.474], [-0.033, 11.232, -5.534], [-3.239, 11.217, -5.614], [1.574, 8.397, -5.561], [-1.648, 8.414, -5.49], [3.216, 5.608, -5.544], [0.021, 5.592, -5.572], [0.043, 0.045, -5.611], [1.638, 2.751, -5.676], [-1.596, 12.219, -4.886], [1.634, 0.944, -4.918], [-0.054, 9.37, -4.88], [-3.266, 9.326, -4.893], [1.605, 6.54, -4.902], [-1.582, 6.533, -4.892], [3.23, 3.72, -4.979], [0.025, 3.713, -4.984], [-1.619, 12.154, -2.929], [1.619, 0.935, -2.929], [0.0, 9.35, -2.929], [-3.239, 9.35, -2.929], [1.619, 6.545, -2.929], [-1.619, 6.545, -2.929], [3.239, 3.74, -2.929], [0.0, 3.74, -2.929], [0.0, 11.219, -2.296], [-3.239, 11.219, -2.296], [1.619, 8.415, -2.296], [-1.619, 8.415, -2.296], [3.239, 5.61, -2.296], [0.0, 5.61, -2.296], [0.0, 0.0, -2.296], [1.619, 2.805, -2.296], [0.0, 11.219, -0.316], [-3.239, 11.219, -0.316], [1.619, 8.415, -0.316], [-1.619, 8.415, -0.316], [3.239, 5.61, -0.316], [0.0, 5.61, -0.316], [0.0, 0.0, -0.316], [1.619, 2.805, -0.316], [-1.619, 12.154, 0.316], [1.619, 0.935, 0.316], [0.0, 9.35, 0.316], [-3.239, 9.35, 0.316], [1.619, 6.545, 0.316], [-1.619, 6.545, 0.316], [3.239, 3.74, 0.316], [0.0, 3.74, 0.316], [-1.619, 12.154, 2.296], [1.619, 0.935, 2.296], [0.0, 9.35, 2.296], [-3.239, 9.35, 2.296], [1.619, 6.545, 2.296], [-1.619, 6.545, 2.296], [3.239, 3.74, 2.296], [0.0, 3.74, 2.296], [0.0, 11.219, 2.929], [-3.239, 11.219, 2.929], [1.619, 8.415, 2.929], [-1.619, 8.415, 2.929], [3.239, 5.61, 2.929], [0.0, 5.61, 2.929], [0.0, 0.0, 2.929], [1.619, 2.805, 2.929], [-0.005, 11.226, 4.922], [-3.237, 11.219, 4.905], [1.63, 8.421, 4.903], [-1.625, 8.412, 4.901], [3.235, 5.61, 4.908], [0.003, 5.62, 4.905], [0.005, -0.004, 4.901], [1.621, 2.796, 4.915], [-1.629, 12.16, 5.546], [1.62, 0.924, 5.541], [0.0, 9.341, 5.515], [-3.233, 9.352, 5.54], [1.62, 6.556, 5.538], [-1.615, 6.549, 5.553], [3.246, 3.738, 5.52], [-0.001, 3.748, 5.513], [-0.008, 9.309, 7.482], [1.617, 6.575, 7.516], [3.275, 3.722, 7.495], [-0.009, 3.76, 7.485], [-1.608, 6.557, 7.533], [-3.221, 9.373, 7.523], [-1.67, 12.181, 7.534], [-4.859, 12.107, 7.525], [-0.014, 11.205, 8.015], [1.618, 2.799, 8.041], [3.232, 5.606, 8.087], [0.014, 5.617, 8.153], [-3.234, 5.638, 8.169], [-1.619, 8.417, 8.191], [-3.244, 11.214, 8.208], [-6.476, 11.223, 8.215], [-0.047, 11.157, 9.925], [1.587, 2.771, 9.971], [3.206, 5.537, 10.037], [0.101, 5.59, 10.128], [-3.186, 5.708, 10.147], [-1.688, 8.45, 10.177], [-3.258, 11.209, 10.249], [-6.449, 11.237, 10.257], [-0.014, 3.688, 10.702], [-3.357, 9.292, 10.751], [1.674, 6.633, 10.79], [3.18, 3.715, 10.77], [-1.582, 12.125, 10.786], [1.637, 1.004, 10.862], [-1.524, 6.528, 10.884], [-0.016, 9.367, 10.863], [-0.114, 7.547, 12.817], [-1.348, 4.046, 12.838], [-4.956, 8.845, 12.829], [2.263, 2.672, 12.941], [1.126, 5.044, 13.374], [-6.219, 11.356, 14.842], [-2.307, 9.147, 14.803], [1.504, 5.679, 15.088], [-2.769, 6.639, 15.126], [-1.009, 2.119, 15.812], [-3.966, 10.762, 15.858], [-0.207, 9.375, 16.168], [-2.67, 12.748, 16.397], [0.253, 4.116, 16.466], [-0.902, 11.331, 17.565], [-1.604, 5.735, 17.241], [2.09, 2.853, 17.714], [-4.23, 10.278, 18.324], [-0.439, 7.761, 18.106], [3.471, 4.806, 18.336], [-1.935, 9.662, 19.033], [1.892, 6.97, 18.671], [0.869, 1.133, 18.98], [-2.461, 12.779, 20.291], [-3.593, 7.205, 20.196], [0.26, 4.453, 20.114], [-1.934, 9.601, 21.596], [1.903, 6.877, 21.362], [0.819, 1.21, 21.532], [-4.249, 10.383, 22.218], [-0.407, 7.57, 22.149], [3.356, 4.798, 22.123], [-0.758, 11.261, 22.967], [-1.816, 5.663, 22.871], [1.984, 2.88, 22.895], [-2.638, 12.711, 23.981], [-3.699, 7.08, 23.936], [0.086, 4.259, 23.899], [-4.009, 10.775, 24.703], [-0.212, 7.948, 24.658], [-1.299, 2.347, 24.635], [-6.322, 11.554, 25.379], [-2.538, 8.729, 25.328], [1.247, 5.869, 25.322], [-0.884, 11.189, 26.677], [-1.957, 5.5, 26.582], [1.863, 2.692, 26.719], [-6.315, 11.49, 28.027], [-2.536, 8.75, 27.894], [1.263, 5.854, 27.926], [-3.971, 10.836, 28.736], [-0.223, 7.943, 28.315], [-1.304, 2.277, 28.689], [-2.57, 12.711, 29.51], [-3.687, 6.981, 29.128], [-0.053, 4.289, 29.312], [-0.605, 11.212, 30.206], [-1.928, 5.581, 30.376], [1.432, 2.935, 30.86]]}}], "notes_on_the_results": {"notes": ["at electron barriers under 0.37 eV the Fermi level is inside r²SCAN's own conduction band, whose electrons may hold the barrier up", "a negative interface energy may mean that the two crystals gain by reacting, or may come from where a free chemical potential was put in its range. The barrier is that of the arrangements found, and another search could give a different one", "the search could add or remove atoms at the chemical potentials given, as if from a reservoir, and the interface energy includes what that gained; had the two crystals been their only source, with pure elements left over, the same cells would give 0.29 J/m², or less if those elements reacted in turn"]}, "run_times": ["structure search with the learned potential PET-MAD (205 atoms): 933 s on 16 vCPUs (AMD EPYC).", "r²SCAN relaxation in our DFT code (205 atoms): 758 s on 16 vCPUs (Intel Xeon).", "r²SCAN single point in our DFT code (205 atoms): 1,543 s on 60 vCPUs (Intel Xeon)."]}